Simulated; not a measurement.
{"formula": "BaAlIrO6", "space_group": "P312", "property": "a calculation that gave no result", "of": {"calculation": "the phonons' Boltzmann equation", "settings": {"functional": "r2SCAN", "temperature": 300, "grain": 100}}, "method": {"name": "the phonons' Boltzmann equation, for the crystal as relaxed in r²SCAN", "program": "dft"}, "notes": ["The remaining notes are on the crystal's structure and ground state.", "The ground state's two gaps alone don't show whether spin–orbit coupling has inverted the bands.", "The magnetic orders were compared without spin–orbit coupling, which is strong on Ir, and can change which is lowest.", "r²SCAN can choose the wrong magnetic order, or give one to a crystal that really has none."], "caution": "The crystal's structure or ground state is in some doubt; see the notes after the results.", "structure": {"cell": {"a": 5.081, "c": 5.749}, "sites": [["Ba", "1a", 0, 0, 0], ["Al", "1d", "1/3", "2/3", 0.5], ["Ir", "1f", "2/3", "1/3", 0.5], ["O", "6l", -0.0004, 0.3913, 0.6861]], "relaxed_in": "r²SCAN", "starting_structure": "a calculated one from the Alexandria database"}, "ground_state": {"method": "r²SCAN", "program": "dft", "energy_above_hull_meV_per_atom": 80, "magnetic_order": "antiferromagnetic"}, "notes_on_the_results": {"notes": ["The conductivity isn't settled, since in 1 of the first 2 pairs of displaced supercells the electrons settled with other magnetic moments than the crystal's at rest.", "The remaining notes are on the crystal's structure and ground state.", "In its magnetic order, a distortion strains the crystal by up to 2.3% and shifts atoms by up to 0.05 Å, which is averaged out in the structure that is given.", "Without a U, the gap in r²SCAN of a compound with moments on an open d shell can be several times too narrow."]}, "run_times": {"this_calculation": ["Drawing of randomly displaced supercells: 2 s on 4 vCPUs (Intel Xeon).", "r²SCAN single point, 4 runs (spin-polarised): from 37 s (54 atoms, 3×3×3 k-mesh) to 2.0 min (90 atoms, 18 k-points) on 16 vCPUs, summing to 5.0 min.", "Together these used 80 vCPU-minutes."]}}